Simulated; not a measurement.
{"material": "CuZn(110) on TiSi(210) (FeB structure)", "family": "metal films on silicides and a germanide", "design": {"metal": "CuZn(110)", "substrate": "TiSi(210)"}, "interface": "CuZn(110) on TiSi(210) (FeB structure)", "metal_structure": "caesium chloride", "model": "A clean film on a clean face, at 0 K. It is strained to a common cell with at least six of its atoms to a layer, and never to a smaller one or a multiple of that, even where the two lattices match, so it usually meets the face at many different sites. The work of adhesion is the work to part them, or twice the metal's surface energy if that is less. The contact angle follows from it by the Young–Dupré equation.", "method": "r²SCAN+rVV10 with PAW at 450 eV, in the DFT code. The learned potential PET-MAD searched for the face's reconstruction and the film's placing, and DFT relaxed the lowest that it found, with the ceramic's lower half held and the film's outer layers rigid. There is no dipole correction. Each material's crystal and surface energy, and an insulator's band edges, were calculated once beforehand, and aren't among this design's timed runs.", "check_against_measurements": {"summary": "No measurement of wetting was found for these crystals, so the values are unchecked. On insulating oxides and halides, the same method's changes were 0.73 J/m² off, against 0.84 for predicting none.", "properties": {}}, "warnings": ["The film is perfectly ordered, and none of its elements is let gather at a face. Its contact angle is only formal."], "work_of_adhesion_J_per_m2": 2.82, "work_to_part_J_per_m2": 2.82, "work_to_part_before_sides_relax_J_per_m2": 3.07, "work_to_part_by_PET_MAD_J_per_m2": 2.43, "given_back_as_sides_relax_J_per_m2": {"film": 0.14, "ceramic": 0.11}, "contact_angle_degrees": 42, "metal_surface_energy_J_per_m2": 1.61, "ceramic_surface_energy_mean_of_both_faces_J_per_m2": 1.82, "first_layer_above_highest_ceramic_atom_angstrom": 1.74, "first_layer_to_nearest_ceramic_atom": {"Cu–Si": {"least_angstrom": 2.38, "mean_angstrom": 2.45, "film_atoms": 8, "film_atoms_near_the_least": 8, "near_means_within_angstrom": 0.35}, "Cu–Ti": {"least_angstrom": 2.59, "mean_angstrom": 2.82, "film_atoms": 8, "film_atoms_near_the_least": 6, "near_means_within_angstrom": 0.35}, "Zn–Si": {"least_angstrom": 2.49, "mean_angstrom": 2.56, "film_atoms": 8, "film_atoms_near_the_least": 8, "near_means_within_angstrom": 0.35}, "Zn–Ti": {"least_angstrom": 2.63, "mean_angstrom": 2.87, "film_atoms": 8, "film_atoms_near_the_least": 6, "near_means_within_angstrom": 0.35}}, "in_the_top_angstrom_of_a_cell_of_the_bare_face": "4 Si and 4 Ti", "area_angstrom2": 97.0, "film_principal_strains": [0.0558, -0.0387], "angle_as_laid_between_film_shortest_in_plane_bond_and_face_shortest_repeat_degrees": 0.0, "k_mesh": [5, 2, 1], "crystals": ["TiSi is indexed in Pnma, with a = 6.490 Å, b = 3.627 Å, c = 4.982 Å, as DFT relaxed it. It started from the Materials Project's entry mp-7092, which PET-MAD relaxed first.", "CuZn is indexed in Pm-3m, with a = 2.906 Å, as DFT relaxed it. It started from the Crystallography Open Database's entry 9008814, which PET-MAD relaxed first."], "structure_relaxed_by_PET_MAD": {"cell_angstrom": [[0.0, 4.982, 0.0], [-19.469, 0.0, 0.0], [0.0, 0.0, 27.214]], "elements": ["Si", "Si", "Si", "Si", "Ti", "Ti", "Ti", "Ti", "Ti", "Ti", "Ti", "Ti", "Si", "Si", "Si", "Si", "Si", "Si", "Si", "Si", "Ti", "Ti", "Ti", "Ti", "Ti", "Ti", "Ti", "Ti", "Si", "Si", "Si", "Si", "Si", "Si", "Si", "Si", "Ti", "Ti", "Ti", "Ti", "Ti", "Ti", "Ti", "Ti", "Si", "Si", "Si", "Si", "Si", "Si", "Si", "Si", "Ti", "Ti", "Ti", "Ti", "Ti", "Ti", "Ti", "Ti", "Si", "Si", "Si", "Si", "Zn", "Zn", "Zn", "Zn", "Zn", "Zn", "Zn", "Zn", "Cu", "Cu", "Cu", "Cu", "Cu", "Cu", "Cu", "Cu", "Zn", "Zn", "Zn", "Zn", "Zn", "Zn", "Zn", "Zn", "Cu", "Cu", "Cu", "Cu", "Cu", "Cu", "Cu", "Cu", "Zn", "Zn", "Zn", "Zn", "Zn", "Zn", "Zn", "Zn", "Cu", "Cu", "Cu", "Cu", "Cu", "Cu", "Cu", "Cu", "Zn", "Zn", "Zn", "Zn", "Zn", "Zn", "Zn", "Zn", "Cu", "Cu", "Cu", "Cu", "Cu", "Cu", "Cu", "Cu"], "positions_angstrom": [[-8.055, 0.749, 5.5], [-17.789, 0.749, 5.5], [-3.188, 1.74, 5.5], [-12.922, 1.74, 5.5], [-5.55, 0.601, 5.908], [-15.284, 0.601, 5.908], [-0.683, 1.888, 5.908], [-10.418, 1.888, 5.908], [-7.527, 3.137, 6.324], [-17.261, 3.137, 6.324], [-2.659, 4.334, 6.324], [-12.394, 4.334, 6.324], [-0.09, 4.316, 6.177], [-9.824, 4.316, 6.177], [-4.957, 3.154, 6.176], [-14.692, 3.154, 6.176], [-1.02, 0.675, 8.049], [-10.755, 0.675, 8.049], [-5.888, 1.815, 8.049], [-15.622, 1.815, 8.049], [-3.328, 1.853, 8.169], [-13.062, 1.853, 8.169], [-8.194, 0.637, 8.169], [-17.929, 0.637, 8.169], [-0.454, 3.131, 8.676], [-10.189, 3.131, 8.676], [-5.322, 4.342, 8.676], [-15.056, 4.342, 8.676], [-2.758, 4.26, 8.822], [-12.492, 4.26, 8.822], [-7.625, 3.213, 8.822], [-17.359, 3.213, 8.822], [-8.538, 1.742, 10.469], [-18.271, 1.746, 10.473], [-3.67, 0.748, 10.468], [-13.404, 0.751, 10.469], [-5.987, 1.864, 10.615], [-15.716, 1.872, 10.614], [-1.117, 0.62, 10.622], [-10.852, 0.622, 10.622], [-3.084, 3.143, 11.155], [-12.814, 3.146, 11.171], [-7.953, 4.324, 11.155], [-17.685, 4.328, 11.161], [-5.394, 4.293, 11.205], [-15.125, 4.295, 11.216], [-0.526, 3.181, 11.221], [-10.258, 3.18, 11.216], [-1.442, 1.806, 12.951], [-11.17, 1.802, 12.956], [-6.303, 0.677, 12.95], [-16.051, 0.694, 12.933], [-8.596, 1.825, 13.041], [-18.346, 1.851, 13.05], [-3.739, 0.634, 13.036], [-13.478, 0.63, 13.04], [-5.757, 3.118, 13.37], [-15.483, 3.133, 13.395], [-0.896, 4.361, 13.398], [-10.641, 4.364, 13.393], [-3.263, 3.191, 13.791], [-12.975, 3.164, 13.833], [-8.124, 4.242, 13.801], [-17.865, 4.259, 13.808], [-6.857, 5.55, 15.548], [-4.551, 6.85, 15.575], [-11.775, 6.366, 15.488], [-9.515, 7.938, 15.551], [-14.274, 4.486, 15.629], [-19.088, 5.714, 15.595], [-16.745, 7.898, 15.719], [-21.581, 9.187, 15.769], [-6.998, 8.004, 15.672], [-4.634, 4.363, 15.586], [-11.782, 8.921, 15.782], [-9.388, 5.466, 15.569], [-14.259, 6.96, 15.595], [-19.256, 8.176, 15.618], [-16.461, 5.528, 15.293], [-21.412, 6.673, 15.302], [-8.224, 6.756, 17.588], [-5.774, 8.696, 17.692], [-13.094, 7.985, 17.659], [-10.602, 4.905, 17.691], [-15.53, 6.146, 17.621], [-20.443, 7.372, 17.638], [-17.876, 9.32, 17.588], [-22.778, 5.546, 17.582], [-5.745, 6.206, 17.69], [-22.854, 8.022, 17.622], [-10.68, 7.377, 17.671], [-8.2, 9.248, 17.601], [-13.058, 5.511, 17.597], [-17.988, 6.827, 17.622], [-15.474, 8.642, 17.713], [-20.285, 4.899, 17.712], [-6.989, 5.225, 19.659], [-4.555, 7.093, 19.659], [-11.856, 6.471, 19.659], [-9.422, 8.339, 19.659], [-14.29, 4.602, 19.659], [-19.157, 5.848, 19.659], [-16.723, 7.716, 19.659], [-21.59, 8.962, 19.659], [-6.989, 7.716, 19.659], [-4.555, 4.602, 19.659], [-11.856, 8.962, 19.659], [-9.422, 5.848, 19.659], [-14.29, 7.093, 19.659], [-19.157, 8.339, 19.659], [-16.723, 5.225, 19.659], [-21.59, 6.471, 19.659], [-8.206, 6.782, 21.714], [-5.772, 8.65, 21.714], [-13.073, 8.027, 21.714], [-10.639, 4.914, 21.714], [-15.506, 6.159, 21.714], [-20.374, 7.405, 21.714], [-17.94, 9.273, 21.714], [-22.807, 5.536, 21.714], [-5.772, 6.159, 21.714], [-22.807, 8.028, 21.714], [-10.639, 7.405, 21.714], [-8.206, 9.273, 21.714], [-13.073, 5.537, 21.714], [-17.94, 6.782, 21.714], [-15.506, 8.65, 21.714], [-20.374, 4.914, 21.714]]}, "structure_relaxed_by_DFT": {"cell_angstrom": [[0.0, 4.982, 0.0], [-19.469, 0.0, 0.0], [0.0, 0.0, 27.214]], "elements": ["Si", "Si", "Si", "Si", "Ti", "Ti", "Ti", "Ti", "Ti", "Ti", "Ti", "Ti", "Si", "Si", "Si", "Si", "Si", "Si", "Si", "Si", "Ti", "Ti", "Ti", "Ti", "Ti", "Ti", "Ti", "Ti", "Si", "Si", "Si", "Si", "Si", "Si", "Si", "Si", "Ti", "Ti", "Ti", "Ti", "Ti", "Ti", "Ti", "Ti", "Si", "Si", "Si", "Si", "Si", "Si", "Si", "Si", "Ti", "Ti", "Ti", "Ti", "Ti", "Ti", "Ti", "Ti", "Si", "Si", "Si", "Si", "Zn", "Zn", "Zn", "Zn", "Zn", "Zn", "Zn", "Zn", "Cu", "Cu", "Cu", "Cu", "Cu", "Cu", "Cu", "Cu", "Zn", "Zn", "Zn", "Zn", "Zn", "Zn", "Zn", "Zn", "Cu", "Cu", "Cu", "Cu", "Cu", "Cu", "Cu", "Cu", "Zn", "Zn", "Zn", "Zn", "Zn", "Zn", "Zn", "Zn", "Cu", "Cu", "Cu", "Cu", "Cu", "Cu", "Cu", "Cu", "Zn", "Zn", "Zn", "Zn", "Zn", "Zn", "Zn", "Zn", "Cu", "Cu", "Cu", "Cu", "Cu", "Cu", "Cu", "Cu"], "positions_angstrom": [[-8.055, 0.749, 5.5], [-17.789, 0.749, 5.5], [-3.188, 1.74, 5.5], [-12.922, 1.74, 5.5], [-5.55, 0.601, 5.908], [-15.284, 0.601, 5.908], [-0.683, 1.888, 5.908], [-10.418, 1.888, 5.908], [-7.527, 3.137, 6.324], [-17.261, 3.137, 6.324], [-2.659, 4.334, 6.324], [-12.394, 4.334, 6.324], [-0.09, 4.316, 6.177], [-9.824, 4.316, 6.177], [-4.957, 3.154, 6.176], [-14.692, 3.154, 6.176], [-1.02, 0.675, 8.049], [-10.755, 0.675, 8.049], [-5.888, 1.815, 8.049], [-15.622, 1.815, 8.049], [-3.328, 1.853, 8.169], [-13.062, 1.853, 8.169], [-8.194, 0.637, 8.169], [-17.929, 0.637, 8.169], [-0.454, 3.131, 8.676], [-10.189, 3.131, 8.676], [-5.322, 4.342, 8.676], [-15.056, 4.342, 8.676], [-2.758, 4.26, 8.822], [-12.492, 4.26, 8.822], [-7.625, 3.213, 8.822], [-17.359, 3.213, 8.822], [-8.557, 1.749, 10.468], [-18.292, 1.752, 10.469], [-3.69, 0.74, 10.47], [-13.422, 0.74, 10.472], [-6.001, 1.873, 10.613], [-15.733, 1.878, 10.616], [-1.135, 0.619, 10.624], [-10.867, 0.618, 10.622], [-3.124, 3.141, 11.139], [-12.857, 3.138, 11.146], [-7.994, 4.33, 11.138], [-17.726, 4.333, 11.142], [-5.427, 4.301, 11.203], [-15.16, 4.304, 11.204], [-0.56, 3.174, 11.207], [-10.293, 3.172, 11.207], [-1.504, 1.804, 12.918], [-11.231, 1.805, 12.92], [-6.369, 0.68, 12.915], [-16.114, 0.693, 12.904], [-8.67, 1.838, 13.047], [-18.412, 1.861, 13.048], [-3.813, 0.647, 13.049], [-13.55, 0.632, 13.05], [-5.802, 3.123, 13.356], [-15.524, 3.136, 13.349], [-0.932, 4.36, 13.357], [-10.682, 4.363, 13.366], [-3.303, 3.206, 13.768], [-13.016, 3.172, 13.798], [-8.166, 4.25, 13.774], [-17.903, 4.26, 13.782], [-6.859, 5.585, 15.469], [-4.575, 6.924, 15.577], [-11.795, 6.414, 15.439], [-9.553, 7.992, 15.54], [-14.325, 4.5, 15.587], [-19.126, 5.713, 15.548], [-16.765, 7.936, 15.662], [-21.598, 9.196, 15.715], [-7.042, 8.036, 15.625], [-4.634, 4.429, 15.554], [-11.844, 8.972, 15.724], [-9.388, 5.511, 15.518], [-14.3, 6.976, 15.542], [-19.269, 8.183, 15.579], [-16.512, 5.556, 15.246], [-21.448, 6.682, 15.264], [-8.245, 6.782, 17.527], [-5.775, 8.658, 17.627], [-13.112, 7.997, 17.615], [-10.604, 4.911, 17.621], [-15.548, 6.128, 17.562], [-20.456, 7.361, 17.578], [-17.883, 9.332, 17.555], [-22.78, 5.595, 17.516], [-5.773, 6.157, 17.636], [-22.838, 8.077, 17.614], [-10.711, 7.383, 17.616], [-8.191, 9.278, 17.578], [-13.072, 5.521, 17.536], [-17.999, 6.838, 17.548], [-15.489, 8.623, 17.654], [-20.295, 4.887, 17.645], [-6.989, 5.221, 19.593], [-4.556, 7.09, 19.593], [-11.856, 6.467, 19.593], [-9.423, 8.335, 19.593], [-14.29, 4.599, 19.593], [-19.157, 5.844, 19.593], [-16.724, 7.712, 19.593], [-21.591, 8.958, 19.593], [-6.989, 7.712, 19.593], [-4.556, 4.599, 19.593], [-11.856, 8.958, 19.593], [-9.423, 5.844, 19.593], [-14.29, 7.09, 19.593], [-19.157, 8.335, 19.593], [-16.724, 5.221, 19.593], [-21.591, 6.467, 19.593], [-8.206, 6.778, 21.648], [-5.772, 8.646, 21.648], [-13.073, 8.024, 21.648], [-10.64, 4.91, 21.648], [-15.507, 6.155, 21.648], [-20.374, 7.401, 21.648], [-17.94, 9.269, 21.648], [-22.808, 5.533, 21.648], [-5.772, 6.155, 21.648], [-22.808, 8.024, 21.648], [-10.64, 7.401, 21.648], [-8.206, 9.269, 21.648], [-13.073, 5.533, 21.648], [-17.94, 6.778, 21.648], [-15.507, 8.646, 21.648], [-20.374, 4.91, 21.648]]}, "run_times": ["search of a film's placings with PET-MAD (128 atoms): 105 s on 16 vCPUs (AMD EPYC).", "r²SCAN+rVV10 relaxation of a slab, 5 runs (64 to 128 atoms): 60 to 430 s each on 16 vCPUs (AMD EPYC, Intel Xeon)."]}